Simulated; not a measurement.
{"formula": "Gd2Ti2O7", "space_group": "Cmc2_1", "property": "Mössbauer parameters", "of": {"nucleus": "155Gd"}, "method": {"name": "r²SCAN", "program": "dft", "known_error": "In our tests its isomer shifts missed 17 measured ones by 0.02 mm/s on average, of a range of 0.7."}, "notes": ["The parameters are for atoms at rest. Velocities are for the γ ray of 86.5 keV. The coupling is eQVzz, for the ground level's tabulated quadrupole moment Q of +1270 mb (Stone, IAEA, INDC(NDS)-0833, 2021). A site's number counts its element's sites in the structure's order.", "The isomer shift is against a source in SmPd₃, from the density at the nucleus by a straight line that is fitted to the measured shifts of 17 sites. Thirteen of those sites are in closely related silicides, and none is in an oxide. In our tests on three metals, Vzz was 0.4 to 1.6 times the measured one.", "Spin–orbit coupling is left out, which can move the gradients at and beside Gd. In our tests it moved some heavy elements' by next to nothing, and Bi's in Bi₂Se₃ by over half.", "The gradients are those of the magnetic state, whose order, uneven filling of the orbitals or slight distortion can give a site a gradient or an asymmetry that the structure's symmetry forbids.", "The remaining notes are on the crystal's structure and ground state.", "In a wide-gap oxide of Ti, V, Nb, Ta, Mo or W, the gap in r²SCAN is typically 0 to 15% below the measured edge of absorption, by our tests.", "r²SCAN can choose the wrong magnetic order, or give one to a crystal that really has none."], "caution": "The crystal's structure or ground state is in some doubt; see the notes after the results.", "values": {"sites": {"Gd1": {"isomer_shift_mm_per_s": 0.6, "quadrupole_coupling_mm_per_s": 11.43, "Vzz_1e21_V_per_m2": 26.0, "asymmetry": 0.16, "Vzz_axis": "at 89° to its shortest bond (to O)"}, "Gd2": {"isomer_shift_mm_per_s": 0.63, "quadrupole_coupling_mm_per_s": 9.25, "Vzz_1e21_V_per_m2": 21.0, "asymmetry": 0.1, "Vzz_axis": "at 63° to its shortest bond (to O)"}}, "mean_isomer_shift_mm_per_s": 0.61}, "structure": {"cell": {"a": 3.755, "b": 25.129, "c": 5.617}, "sites": [["Gd", "4a", 0, 0.0476, 0], ["Gd", "4a", 0, 0.2049, 0.4392], ["Ti", "4a", 0, 0.3374, 0.495], ["Ti", "4a", 0, 0.4346, 0.0245], ["O", "4a", 0, 0.0474, 0.5781], ["O", "4a", 0, 0.149, 0.0568], ["O", "4a", 0, 0.2776, 0.7018], ["O", "4a", 0, 0.2983, 0.2292], ["O", "4a", 0, 0.3731, 0.8814], ["O", "4a", 0, 0.4107, 0.3606], ["O", "4a", 0, 0.4814, 0.7585]], "relaxed_in": "r²SCAN", "starting_structure": "a guess, made by putting other elements into another crystal's structure, and relaxing or resizing it with learned potentials"}, "ground_state": {"method": "r²SCAN", "program": "dft", "energy_above_hull_meV_per_atom": 30, "magnetic_order": "ferrimagnetic", "kind_of_order_is_decided_in_this_method": false}, "notes_on_the_results": {"notes": ["No hyperfine field is given, since in our tests at Eu and Gd its contact part was 3 to 8 times the whole measured field.", "The remaining notes are on the crystal's structure and ground state.", "The crystal lies 30 meV per atom above another structure of this formula, one from the Materials Project in space group Fd-3m.", "The magnetic order is undecided, since the lowest states are too close to rank with confidence.", "The gap depends on the order: in r²SCAN and on the same k-points, another state, with opposed spins and no net moment, has a gap that is 0.11 eV wider."]}, "run_times": {"this_property": ["r²SCAN single point with electric field gradients (22 atoms, 160 k-points, spin-polarised): 95 s on 16 vCPUs (AMD EPYC)."]}}